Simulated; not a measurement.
{"material": "monolayer WSSe (Se side down) on Al(111)", "family": "contacts to monolayer semiconductors", "design": {"channel": "Se-down-WSSe", "contact": "Al", "face": null}, "system": "monolayer WSSe (Se side down) on Al(111)", "channel": "WSSe (Se side down)", "contact": "Al", "contact_structure": "fcc", "contact_face": "(111)", "method": "One unstrained sheet on a slab of the contact, relaxed in r²SCAN+rVV10 by our DFT code, with 0.1 eV of Gaussian smearing, from a structure that the learned potential PET-MAD had chosen and relaxed. The free sheet's HSE06 band edges, with spin–orbit shifts from r²SCAN in VASP, are placed by the electrostatic potential at the sheet's innermost atoms. The values are the cells' weighted mean.", "check_against_measurements": {"summary": "Against published spectra of 18 monolayers on clean conductors (such as those of Bruix et al.), hole barriers were 0.20 eV off (root mean square, and 0.64 at worst), and the change from one channel to another 0.13 eV off, while three monolayer transistors' electron barriers (Xing et al. and Liu et al.) were 0.16 to 0.63 eV under the calculated ones. The change from one contact to another is much less sure: in those spectra it was 0.23 eV off, no better than predicting no change (0.20), and in devices, mostly of thicker flakes that were calculated as one sheet, it was 0.34 eV off against 0.42, a gain that rests on one laboratory's series, with only 5 of 14 large calculated changes measured at half their size or more. One more measured contact gave no result, as its relaxation didn't settle. A later comparison, with one spectrum each of MoSSe, WSSe, PtTe₂, phosphorene, arsenene and PbI₂ (such as that of Sakano et al.), was worse: their hole barriers were 0.38 eV off (0.73 for phosphorene), and a change of channel 0.41 eV, against 0.73 for predicting none. Beyond those, only the dichalcogenides of Mo and W, PtSe₂, InSe and GaSe were compared. The other properties, the metallic compounds and most of the other contacts weren't.", "properties": {"electron barrier": {"bar": "missed, with an error of 0.23 eV in a change of contact in spectra, against 0.20 for predicting no change, though it met the bar in devices and, over all the spectra, for a change of channel", "least_change_taken_as_resolved": "0.45 eV"}, "hole barrier": {"bar": "missed, with an error of 0.23 eV in a change of contact in spectra, against 0.20 for predicting no change, though it met the bar in devices and, over all the spectra, for a change of channel", "least_change_taken_as_resolved": "0.45 eV"}}, "failed": {"a barrier's change between two contacts, against spectra": "an error in a change of 0.23 eV, against a bar of 0.40 and 0.20 for predicting no change, though it beat that against devices"}}, "limits": "This is an ideal, clean and static contact to an undoped sheet, unlike a metal that is evaporated straight onto one. The free sheet's edges are moved rigidly, which leaves out the contact's screening of the gap and the mixing of their states. Barriers read from transistors can be far lower. Only pure Fe, Co and Ni have spin, and no charge density wave is looked for, though a contact's free top layer can relax into one. The sheet can shift one thin slab's work function by up to about 0.3 eV.", "notes": ["its edges are moved with the potential at its middle, so once carriers enter a band that lies on one side, the barriers can be off by about 0.3 eV"], "definitions": "The electron barrier is the sheet's conduction edge less the Fermi level, and the hole barrier the Fermi level less its valence edge. The spacing is between the two facing planes of atoms. The work of separation parts the two without letting either relax.", "free_sheet": {"structure": "Janus 2H", "lattice_A": [3.233, 3.233], "ionisation_energy_eV": 5.216, "electron_affinity_eV": 3.286}, "values": {"electron_barrier_eV": 0.883, "hole_barrier_eV": 1.047, "work_function_of_slab_underside_eV": 4.182, "vacuum_level_change_on_adding_sheet_eV": 0.714, "rigid_work_of_separation_J_per_m2": 0.366, "spacing_between_outer_planes_A": 3.46}, "cells": [{"contact_thickness": "4 planes", "contact_strains": [-0.0073, -0.0073], "area_A2": 27.16, "weight": 0.5, "values": {"electron_barrier_eV": 0.816, "hole_barrier_eV": 1.114, "work_function_of_slab_underside_eV": 4.157, "vacuum_level_change_on_adding_sheet_eV": 0.668, "rigid_work_of_separation_J_per_m2": 0.35, "spacing_between_outer_planes_A": 3.481}, "largest_force_eV_per_A": 0.013, "structure_from_learned_potential": {"cell_A": [[0.0, 5.6, 0.0], [-4.849, -2.8, 0.0], [0.0, 0.0, 27.369]], "symbols": ["W", "S", "Se", "W", "S", "Se", "W", "S", "Se", "Al", "Al", "Al", "Al", "Al", "Al", "Al", "Al", "Al", "Al", "Al", "Al", "Al", "Al", "Al", "Al"], "positions_A": [[-8.053, 0.806, 18.834], [-8.055, 2.672, 20.368], [-8.052, 2.67, 17.143], [-4.821, 0.804, 18.833], [-4.822, 2.671, 20.369], [-4.82, 2.674, 17.136], [-6.439, 3.606, 18.834], [-6.437, 5.472, 20.369], [-6.437, 5.47, 17.144], [0.002, 2.789, 13.957], [-2.432, 1.404, 13.962], [0.001, -0.001, 14.154], [-2.413, -1.399, 13.956], [-4.041, 1.4, 11.655], [-1.616, 2.8, 11.655], [-4.041, -1.4, 11.655], [-1.616, 0.0, 11.655], [-3.233, 2.8, 9.336], [-0.808, 4.2, 9.336], [-3.233, 0.0, 9.336], [-0.808, 1.4, 9.336], [-2.425, -1.4, 7.0], [0.0, 0.0, 7.0], [-2.425, 1.4, 7.0], [0.0, 2.8, 7.0]]}, "structure_after_dft": {"cell_A": [[0.0, 5.6, 0.0], [-4.849, -2.8, 0.0], [0.0, 0.0, 27.369]], "symbols": ["W", "S", "Se", "W", "S", "Se", "W", "S", "Se", "Al", "Al", "Al", "Al", "Al", "Al", "Al", "Al", "Al", "Al", "Al", "Al", "Al", "Al", "Al", "Al"], "positions_A": [[-8.058, 0.806, 19.066], [-8.059, 2.673, 20.596], [-8.058, 2.672, 17.364], [-4.826, 0.805, 19.066], [-4.826, 2.672, 20.596], [-4.826, 2.674, 17.365], [-6.442, 3.606, 19.066], [-6.442, 5.473, 20.596], [-6.442, 5.472, 17.364], [0.001, 2.801, 13.869], [-2.424, 1.398, 13.872], [0.0, -0.0, 13.919], [-2.426, -1.4, 13.872], [-4.041, 1.4, 11.527], [-1.616, 2.8, 11.527], [-4.041, -1.4, 11.527], [-1.616, 0.0, 11.527], [-3.233, 2.8, 9.207], [-0.808, 4.2, 9.207], [-3.233, 0.0, 9.207], [-0.808, 1.4, 9.207], [-2.425, -1.4, 6.851], [0.0, 0.0, 6.851], [-2.425, 1.4, 6.851], [0.0, 2.8, 6.851]]}}, {"contact_thickness": "5 planes", "contact_strains": [-0.0073, -0.0073], "area_A2": 27.16, "weight": 0.5, "values": {"electron_barrier_eV": 0.951, "hole_barrier_eV": 0.979, "work_function_of_slab_underside_eV": 4.207, "vacuum_level_change_on_adding_sheet_eV": 0.759, "rigid_work_of_separation_J_per_m2": 0.381, "spacing_between_outer_planes_A": 3.439}, "largest_force_eV_per_A": 0.013, "structure_from_learned_potential": {"cell_A": [[0.0, 5.6, 0.0], [-4.849, -2.8, 0.0], [0.0, 0.0, 29.688]], "symbols": ["W", "S", "Se", "W", "S", "Se", "W", "S", "Se", "Al", "Al", "Al", "Al", "Al", "Al", "Al", "Al", "Al", "Al", "Al", "Al", "Al", "Al", "Al", "Al", "Al", "Al", "Al", "Al"], "positions_A": [[-8.05, 0.79, 21.153], [-8.051, 2.656, 22.687], [-8.048, 2.655, 19.462], [-4.818, 0.789, 21.151], [-4.818, 2.656, 22.688], [-4.817, 2.659, 19.455], [-6.435, 3.59, 21.152], [-6.434, 5.456, 22.687], [-6.433, 5.454, 19.463], [0.0, 2.79, 16.269], [-2.434, 1.404, 16.274], [-0.001, -0.0, 16.466], [-2.416, -1.399, 16.271], [-4.041, 1.4, 13.975], [-1.616, 2.8, 13.975], [-4.041, -1.4, 13.975], [-1.616, 0.0, 13.975], [-3.233, 2.8, 11.659], [-0.808, 4.2, 11.659], [-3.233, 0.0, 11.659], [-0.808, 1.4, 11.659], [-2.425, -1.4, 9.337], [0.0, 0.0, 9.337], [-2.425, 1.4, 9.337], [0.0, 2.8, 9.337], [-1.616, 0.0, 7.0], [-4.041, -1.4, 7.0], [-1.616, 2.8, 7.0], [-4.041, 1.4, 7.0]]}, "structure_after_dft": {"cell_A": [[0.0, 5.6, 0.0], [-4.849, -2.8, 0.0], [0.0, 0.0, 29.688]], "symbols": ["W", "S", "Se", "W", "S", "Se", "W", "S", "Se", "Al", "Al", "Al", "Al", "Al", "Al", "Al", "Al", "Al", "Al", "Al", "Al", "Al", "Al", "Al", "Al", "Al", "Al", "Al", "Al"], "positions_A": [[-8.055, 0.792, 21.396], [-8.056, 2.659, 22.926], [-8.055, 2.658, 19.694], [-4.822, 0.792, 21.395], [-4.822, 2.658, 22.925], [-4.822, 2.66, 19.694], [-6.439, 3.592, 21.396], [-6.438, 5.458, 22.926], [-6.439, 5.458, 19.693], [-0.001, 2.8, 16.241], [-2.424, 1.4, 16.244], [-0.0, -0.001, 16.291], [-2.425, -1.401, 16.244], [-4.041, 1.4, 13.888], [-1.616, 2.8, 13.888], [-4.041, -1.4, 13.888], [-1.616, 0.0, 13.888], [-3.233, 2.8, 11.552], [-0.808, 4.2, 11.552], [-3.233, 0.0, 11.552], [-0.808, 1.4, 11.552], [-2.425, -1.4, 9.214], [0.0, 0.0, 9.214], [-2.425, 1.4, 9.214], [0.0, 2.8, 9.214], [-1.616, 0.0, 6.848], [-4.041, -1.4, 6.848], [-1.616, 2.8, 6.848], [-4.041, 1.4, 6.848]]}}], "notes_on_the_results": {"notes": ["the sheet is polar, so its ionisation energy and affinity are those of the side that faces the contact; on the free sheet's far side the vacuum level differs from that side's by +0.71 eV, in r²SCAN"]}, "run_times": ["starting structure from the learned potential PET-MAD, 2 runs (25 to 29 atoms): 28 to 30 s each on 16 vCPUs (AMD EPYC).", "r²SCAN+rVV10 relaxation in our DFT code, 2 runs (25 to 29 atoms): 59 to 87 s each on 16 vCPUs (AMD EPYC, Intel Xeon).", "r²SCAN+rVV10 single point in our DFT code, 2 runs (25 to 29 atoms): 36 to 68 s each on 16 vCPUs (AMD EPYC, Intel Xeon).", "r²SCAN+rVV10 single points on the whole and its two parts in our DFT code, 2 runs (25 to 29 atoms): 30 to 133 s each on 16 vCPUs (AMD EPYC, Intel Xeon)."]}